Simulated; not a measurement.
{"material": "amorphous SiO₂/largely crystalline HfO₂ with an oxide layer of 50% Dy and 50% La", "family": "dipole layers between amorphous silica and largely crystalline hafnia", "design": {"dopant": "La", "codopant": "Dy", "share": 50}, "added_cations_1e14_per_cm2": {"Dy": 3.63, "La": 3.63}, "method": "Learned potentials made this structure. NEP89 quenched the two films, and PET-MAD relaxed them, and then, with every mass set to 25 u, melted the middle of the stack at 5000 K, held it at 3200 K for 4.5 ps, cooled it to 1400 K in 9 ps and then to 100 K, and relaxed it. r²SCAN in our DFT code at 500 eV (PAW, Γ point, dipole correction) then relaxed it for up to 12 steps, towards 0.12 eV/Å. Atoms tagged 0 stayed where the potentials put them, and those tagged 2 moved as one body. The undoped stacks' and crystalline oxides' values were calculated beforehand in our DFT code, with the same PAW files. A threshold shift is the vacuum step of a blank, which is the same stack with a layer of HfO₂, less this stack's. The learned potential is poor for open 4f shells, so it melted Y in place of Dy, and only the DFT relaxation tells the two apart. There Dy is trivalent, with its 4f electrons held in the core, so their levels are left out of the gap.", "check_against_measurements": "This method missed its check: for six elements, differences between mean shifts were 0.32 V off, where 0.25 was allowed and predicting no change gives 0.44. That supports a large change's direction, and not its size. The other quantities are unchecked. Measured with Dy alone, in other stacks: about −0.25 V from a 1 nm cap, of which an unknown share reached the interface (Van Elshocht et al., Journal of Vacuum Science and Technology B 27, 209, 2009).", "limits": "There is no silicon channel, gate metal or fixed charge, and the layer was put at the interface by hand. The potentials have no explicit long-range electrostatics. PET-MAD's energies favour large dipoles more than r²SCAN's do, so it probably exaggerates differences between layers. The slab's free faces can set its gap. The melt's height is fixed by an assumed volume for each oxide, which the added thickness mostly repeats.", "note": "This is one small glass. Its step scatters from glass to glass by 0.6 to 1.2 V, depending on the layer, so only the mean of many is a prediction. A state's shares are as our DFT code divides it among the atoms, and another division would give other shares.", "caution": "Some of these results are doubtful; see the notes after them.", "zero_of_the_shifts": "The blank only adds HfO₂ to HfO₂, which should shift nothing, yet its vacuum step lies 0.26 ± 0.05 V from that of the stack with no layer, for an unknown cause. So the zero of these shifts is unsure by about that much, and those from the blank were mostly more negative than the measured ones.", "threshold_shift_of_all_cells_V": {"mean": -0.479, "standard_error": 0.073, "cells": 128, "mean_from_the_stack_with_no_layer": -0.215}, "r2SCAN": {"vacuum_step_hafnia_less_silica_eV": -0.208, "slab_gap_eV": 3.656, "highest_filled_state_shares": {"O": 0.95, "Si": 0.0, "Hf": 0.05, "Dy": 0.0, "La": 0.0}, "lowest_empty_state_shares": {"O": 0.55, "Si": 0.12, "Hf": 0.02, "Dy": 0.07, "La": 0.24}, "threshold_shift_V": -1.254, "largest_force_left_eV_per_angstrom": 0.224, "dopants": {"Dy": {"effective_coordination_number": 5.14, "oxygen_bond_angstrom": 2.25, "share_of_its_oxygens_on_Si": 0.5, "share_of_its_oxygens_on_Hf": 0.5}, "La": {"effective_coordination_number": 4.41, "oxygen_bond_angstrom": 2.359, "share_of_its_oxygens_on_Si": 0.44, "share_of_its_oxygens_on_Hf": 0.61}}, "Si_O_Si_bridges": 41, "oxygens_on_one_Si": 14, "O_O_bonds": 0}, "structure_from_the_learned_potentials": {"cell_angstrom": [10.5, 10.5, 29.0], "elements": "O Si O O O O O O O O O O O Si Si Si O O Si Si O O O O Si Si O Si Si O Si O Si O O O O Si O Si Si O O O Si O O O O O Si O O O O O O O Si O Si O Si O O Si Si Si Si O O O Hf O O Hf Hf O O O O O O O O O O O O Hf O O O Hf O Hf O O O O O O Hf O Hf O O Hf Hf Hf O O Hf O O O Hf Hf O O O O Hf O Hf Hf O Hf O Hf O Hf O O Hf Hf O O O Hf O O O Hf Dy O La O O O O O O O Dy O O O Dy Dy La La O La", "tags": "01100111000100001100110111110001100100111000001010010110000111100011001111121122222111212221111211212221112211212222112211212122112221122211121211111111111111111111", "positions_angstrom": [[9.02, 7.674, 5.919], [9.538, 7.395, 11.719], [3.747, 2.502, 11.49], [6.569, 7.898, 8.528], [5.704, 0.952, 7.57], [5.723, 8.372, 11.786], [10.317, 5.989, 11.451], [2.599, 1.784, 9.415], [7.184, 9.766, 5.981], [5.627, 4.313, 5.352], [6.888, 3.154, 7.237], [1.077, 1.727, 11.45], [9.786, 10.264, 5.878], [10.114, 6.482, 6.257], [3.222, 9.884, 6.199], [6.782, 3.162, 5.609], [0.019, 8.578, 12.279], [3.991, 8.358, 9.893], [4.653, 4.762, 6.618], [9.652, 3.538, 5.893], [6.348, 1.958, 12.066], [2.007, 6.904, 10.716], [3.261, 10.345, 7.751], [5.752, 2.584, 9.648], [7.428, 6.432, 13.908], [2.47, 7.912, 9.557], [1.787, 9.505, 9.742], [3.34, 5.522, 13.726], [9.175, 4.836, 8.515], [6.327, 1.685, 5.118], [5.993, 0.391, 6.046], [7.722, 10.236, 10.171], [4.481, 9.297, 11.133], [0.166, 2.249, 5.752], [3.303, 5.57, 6.194], [2.759, 6.06, 15.147], [5.41, 5.811, 7.584], [2.508, 6.942, 6.611], [4.938, 0.247, 10.597], [5.161, 1.818, 10.988], [7.85, 8.858, 9.343], [2.224, 7.022, 8.203], [3.272, 8.268, 6.118], [9.987, 6.098, 7.849], [8.67, 9.215, 6.409], [1.891, 0.118, 5.577], [8.617, 7.789, 10.432], [4.352, 3.371, 7.455], [3.446, 9.565, 12.318], [10.084, 5.055, 5.446], [0.534, 0.724, 6.281], [9.412, 3.957, 9.881], [1.067, 7.062, 5.899], [10.4, 6.974, 16.185], [5.139, 0.865, 17.681], [8.748, 9.251, 8.031], [8.274, 3.358, 5.037], [9.363, 3.619, 7.476], [5.638, 2.512, 8.043], [5.502, 0.685, 14.963], [4.448, 0.657, 16.184], [8.757, 7.161, 13.181], [1.384, 5.547, 11.392], [4.597, 10.316, 5.478], [0.81, 0.624, 7.91], [6.348, 6.304, 8.784], [2.252, 2.626, 10.792], [5.451, 6.682, 11.754], [2.168, 0.381, 8.8], [7.698, 5.417, 8.779], [5.563, 6.124, 10.237], [1.8, 4.182, 10.573], [0.09, 7.934, 18.039], [0.213, 3.84, 20.266], [7.106, 0.789, 19.765], [1.943, 0.763, 23.53], [8.934, 10.272, 19.78], [9.166, 6.499, 18.757], [3.692, 7.162, 23.962], [3.692, 9.969, 23.903], [7.191, 9.97, 23.91], [7.194, 1.912, 23.961], [3.692, 4.719, 23.908], [9.184, 1.042, 18.175], [7.202, 3.608, 20.176], [3.688, 8.867, 20.292], [8.932, 4.766, 21.954], [3.727, 0.879, 19.866], [8.941, 7.487, 22.146], [8.941, 0.765, 23.533], [5.441, 10.014, 21.949], [0.213, 0.971, 20.163], [0.154, 8.863, 20.173], [5.469, 4.94, 19.749], [7.209, 8.833, 20.374], [1.942, 6.014, 23.535], [5.623, 8.819, 18.358], [6.71, 7.703, 14.597], [8.931, 10.014, 21.948], [0.34, 2.089, 16.141], [7.19, 4.721, 23.916], [5.441, 4.765, 21.953], [5.443, 0.764, 23.534], [5.199, 3.557, 18.232], [8.82, 4.855, 19.851], [3.377, 1.915, 16.274], [3.692, 1.91, 23.96], [0.193, 3.35, 22.434], [1.602, 0.394, 16.215], [2.073, 4.893, 19.829], [1.94, 4.761, 21.952], [0.771, 0.078, 14.274], [3.694, 8.599, 22.432], [1.943, 2.235, 22.143], [5.442, 7.486, 22.149], [1.94, 10.01, 21.947], [1.922, 10.149, 19.842], [0.161, 2.302, 18.601], [0.19, 9.969, 23.9], [0.193, 7.162, 23.96], [3.612, 3.543, 20.256], [1.801, 1.002, 18.19], [0.193, 8.598, 22.43], [9.221, 3.736, 18.189], [7.192, 3.355, 22.437], [9.35, 1.434, 14.796], [7.194, 7.163, 23.963], [3.693, 3.35, 22.434], [7.154, 6.095, 20.253], [5.432, 10.187, 19.794], [0.194, 1.91, 23.959], [8.941, 6.016, 23.538], [5.445, 2.237, 22.148], [3.715, 6.057, 19.917], [7.248, 7.525, 18.831], [5.443, 6.015, 23.538], [8.942, 2.238, 22.146], [0.191, 4.72, 23.906], [1.956, 8.834, 18.314], [3.628, 2.323, 18.44], [1.458, 6.216, 18.361], [1.942, 7.484, 22.145], [1.945, 3.6, 18.212], [7.192, 8.604, 22.434], [6.481, 9.644, 13.811], [8.733, 8.906, 18.258], [1.068, 5.054, 16.285], [4.089, 6.522, 12.607], [0.225, 9.516, 16.574], [5.717, 6.266, 18.205], [9.024, 2.223, 13.057], [6.609, 5.907, 12.57], [4.32, 4.281, 13.957], [7.803, 2.253, 15.63], [3.788, 7.593, 18.385], [8.471, 10.111, 14.454], [1.904, 5.256, 12.9], [7.719, 5.12, 14.736], [10.038, 8.592, 14.704], [1.436, 10.22, 12.237], [6.363, 3.31, 14.077], [7.24, 2.318, 17.932], [3.414, 9.908, 16.054], [8.71, 2.033, 10.82]]}, "structure_after_r2SCAN": {"cell_angstrom": [10.5, 10.5, 29.0], "elements": "O Si O O O O O O O O O O O Si Si Si O O Si Si O O O O Si Si O Si Si O Si O Si O O O O Si O Si Si O O O Si O O O O O Si O O O O O O O Si O Si O Si O O Si Si Si Si O O O Hf O O Hf Hf O O O O O O O O O O O O Hf O O O Hf O Hf O O O O O O Hf O Hf O O Hf Hf Hf O O Hf O O O Hf Hf O O O O Hf O Hf Hf O Hf O Hf O Hf O O Hf Hf O O O Hf O O O Hf Dy O La O O O O O O O Dy O O O Dy Dy La La O La", "tags": "01100111000100001100110111110001100100111000001010010110000111100011001111121122222111212221111211212221112211212222112211212122112221122211121211111111111111111111", "positions_angstrom": [[9.02, 7.674, 5.919], [9.665, 7.331, 11.475], [3.822, 2.419, 11.475], [6.569, 7.898, 8.528], [5.704, 0.952, 7.57], [5.792, 8.409, 11.536], [10.525, 6.013, 11.094], [2.629, 1.799, 9.372], [7.184, 9.766, 5.981], [5.627, 4.313, 5.352], [6.888, 3.154, 7.237], [1.129, 1.701, 11.382], [9.786, 10.264, 5.878], [10.114, 6.482, 6.257], [3.222, 9.884, 6.199], [6.782, 3.162, 5.609], [0.04, 8.603, 12.003], [4.067, 8.401, 9.648], [4.653, 4.762, 6.618], [9.652, 3.538, 5.893], [6.365, 1.73, 12.012], [2.278, 6.933, 10.734], [3.261, 10.345, 7.751], [5.788, 2.64, 9.64], [7.603, 6.602, 13.742], [2.536, 7.928, 9.51], [1.818, 9.499, 9.725], [3.375, 5.754, 13.771], [9.175, 4.836, 8.515], [6.327, 1.685, 5.118], [5.993, 0.391, 6.046], [7.694, 10.146, 10.21], [4.565, 9.324, 10.876], [0.166, 2.249, 5.752], [3.303, 5.57, 6.194], [2.828, 6.372, 15.169], [5.41, 5.811, 7.584], [2.508, 6.942, 6.611], [4.972, 0.268, 10.302], [5.21, 1.758, 10.898], [7.843, 8.822, 9.323], [2.224, 7.022, 8.203], [3.272, 8.268, 6.118], [9.987, 6.098, 7.849], [8.67, 9.215, 6.409], [1.891, 0.118, 5.577], [8.637, 7.692, 10.28], [4.352, 3.371, 7.455], [3.617, 9.632, 12.119], [10.084, 5.055, 5.446], [0.534, 0.724, 6.281], [9.456, 3.96, 9.856], [1.067, 7.062, 5.899], [10.136, 7.185, 15.588], [4.79, 0.977, 17.189], [8.748, 9.251, 8.031], [8.274, 3.358, 5.037], [9.363, 3.619, 7.476], [5.638, 2.512, 8.043], [5.321, 0.811, 14.562], [4.172, 0.704, 15.671], [9.008, 6.88, 12.907], [1.56, 5.597, 11.354], [4.597, 10.316, 5.478], [0.81, 0.624, 7.91], [6.348, 6.304, 8.784], [2.333, 2.603, 10.784], [5.463, 6.767, 11.692], [2.168, 0.381, 8.8], [7.698, 5.417, 8.779], [5.524, 6.099, 10.214], [1.994, 4.188, 10.639], [-0.324, 8.13, 17.446], [-0.152, 4.006, 19.617], [6.729, 0.908, 19.176], [1.564, 0.905, 22.865], [8.539, 10.428, 19.151], [8.792, 6.66, 18.096], [3.314, 7.304, 23.297], [3.313, 10.111, 23.238], [6.812, 10.113, 23.245], [6.815, 2.054, 23.296], [3.314, 4.862, 23.243], [8.809, 1.212, 17.586], [6.839, 3.766, 19.515], [3.275, 9.001, 19.581], [8.554, 4.908, 21.289], [3.389, 1.049, 19.324], [8.563, 7.63, 21.482], [8.563, 0.908, 22.868], [5.062, 10.156, 21.284], [-0.173, 1.086, 19.553], [-0.157, 8.971, 19.485], [5.087, 5.116, 19.053], [6.791, 8.955, 19.71], [1.564, 6.156, 22.87], [5.231, 8.931, 17.654], [7.26, 8.135, 14.188], [8.553, 10.157, 21.284], [0.153, 2.247, 15.795], [6.812, 4.864, 23.251], [5.063, 4.908, 21.288], [5.065, 0.907, 22.869], [4.828, 3.709, 17.572], [8.452, 5.02, 19.192], [3.022, 1.878, 15.724], [3.314, 2.052, 23.295], [-0.185, 3.493, 21.77], [1.383, 0.289, 15.918], [1.72, 5.104, 19.19], [1.562, 4.904, 21.287], [0.642, 0.205, 13.95], [3.316, 8.742, 21.767], [1.565, 2.378, 21.478], [5.064, 7.629, 21.484], [1.561, 10.153, 21.282], [1.6, 10.293, 19.228], [-0.204, 2.464, 18.004], [-0.188, 10.112, 23.235], [-0.185, 7.304, 23.295], [3.252, 3.732, 19.614], [1.498, 1.227, 17.727], [-0.186, 8.741, 21.766], [8.866, 3.904, 17.549], [6.814, 3.498, 21.772], [9.285, 1.689, 14.438], [6.815, 7.306, 23.298], [3.315, 3.493, 21.769], [6.762, 6.246, 19.571], [5.036, 10.275, 19.136], [-0.184, 2.053, 23.294], [8.563, 6.158, 22.873], [5.066, 2.38, 21.484], [3.362, 6.239, 19.097], [6.856, 7.662, 18.146], [5.065, 6.157, 22.874], [8.564, 2.381, 21.482], [-0.187, 4.862, 23.241], [1.602, 9.17, 17.456], [3.276, 2.477, 17.869], [1.041, 6.457, 17.792], [1.564, 7.627, 21.48], [1.616, 3.831, 17.579], [6.814, 8.747, 21.77], [6.417, 10.056, 13.242], [8.314, 9.064, 17.64], [0.68, 5.236, 15.757], [4.158, 6.715, 12.638], [-0.357, 9.775, 16.048], [5.383, 6.383, 17.457], [9.085, 2.818, 12.853], [6.64, 6.038, 12.511], [4.281, 4.457, 13.924], [7.616, 2.358, 15.163], [3.442, 7.677, 17.419], [8.414, 10.578, 13.534], [1.923, 5.463, 12.935], [7.666, 5.369, 14.721], [9.595, 8.828, 14.2], [1.552, 10.171, 12.142], [6.37, 3.619, 13.764], [6.86, 2.45, 17.425], [3.224, 9.884, 15.515], [8.851, 2.025, 10.806]]}, "notes_on_the_results": {"known_limit": "Where our DFT code holds a lanthanide's 4f shell in the core, it uses pslibrary's PAW files with an added f projector. That projector was set by agreement with VASP, so a repeat in VASP isn't wholly independent. "}, "run_times": ["melt and quench of 2 cells with the learned potential PET-MAD, 64 runs (164 atoms): 2,774 to 5,912 s each on 4 vCPUs (AMD EPYC, Intel Xeon).", "r²SCAN relaxation in our DFT code, 128 runs (164 atoms): 111 to 2,070 s each on 16 vCPUs (AMD EPYC, Intel Xeon).", "HSE06 single point in our DFT code, 4 runs (164 atoms): 469 to 1,177 s each on 16 vCPUs (AMD EPYC, Intel Xeon)."]}